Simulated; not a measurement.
{"formula": "Hf2Ti4C3S3", "space_group": "C2/c", "property": "Bader charges", "method": {"name": "r²SCAN, with Bader's analysis of the density", "program": "our DFT code", "known_error": "In our tests on over 100 crystals, our DFT code's and VASP's mean charges of an element differed by 0.01 e in the median, and by about 0.3 e at most, in perchlorates, where our DFT code's match a calculation with all the electrons."}, "notes": ["A Bader charge is not an oxidation state: in a salt it's usually smaller, and in an alloy it also counts how the atoms share the space.", "Our own script averages the atoms' charges, and gives any maximum of the density on a bond between two like atoms of a non-metal or metalloid to those atoms.", "Electrons between the atoms, as in an electride, count as an atom's unless the density has a maximum there.", "The values leave out spin–orbit coupling."], "structure": {"cell": {"a": 9.808, "b": 5.661, "c": 11.981, "beta": 105.81}, "sites": [["Hf", "8f", 0.0491, 0.0832, 0.8967], ["Ti", "8f", 0.1157, 0.4176, 0.0965], ["Ti", "8f", 0.2175, 0.4164, 0.4034], ["C", "4c", 0.25, 0.25, 0], ["C", "8f", 0.0851, 0.2556, 0.5], ["S", "4e", 0, 0.5701, 0.25], ["S", "8f", 0.1734, 0.0901, 0.2503]], "relaxed_in": "r²SCAN", "starting_structure": "a calculated one from the Open Quantum Materials Database"}, "values": {"mean_charges_e": {"Hf": 1.91, "Ti": 1.64, "C": -2.12, "S": -1.34}, "mean_basin_volumes_Å3": {"Hf": 11.7, "Ti": 9.0, "C": 13.9, "S": 19.7}}, "ground_state": {"method": "r²SCAN", "program": "our DFT code", "energy_above_hull_meV_per_atom": 17, "magnetic_order": "none"}, "run_times": {"this_property": ["Our DFT code, r²SCAN single point with Bader charges (24 atoms, 288 k-points): 20 s on 16 vCPUs (AMD EPYC)."]}}